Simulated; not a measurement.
{"formula": "Rb2VIBr5", "space_group": "Imm2", "property": "refractive index and optical absorption", "method": {"name": "r²SCAN+U+rVV10 by independent particles, moved to HSE06's gap, without excitons, local fields, phonons or spin–orbit coupling", "program": "dft", "known_error": "In our test on PbTe, whose gap spin–orbit coupling nearly closes, this method falsely made it a solar cell of 28% efficiency."}, "notes": ["Spin–orbit coupling, which is left out, may change the gap and this spectrum.", "HSE06 can hold up moments and open a false gap in a compound that is really a metal, as many with one d electron or a mixed valence are.", "The onsets share the error of HSE06's gap. In our tests on 44 magnetic insulators of 3d metals, HSE06 missed the measured gap, mostly an edge of absorption, by 0.7 eV on average, and was usually too wide.", "The remaining notes are on the crystal's structure and ground state.", "The ground state's two gaps alone don't show whether spin–orbit coupling has inverted the bands.", "In our tests on five chlorides and bromides, the gap in r²SCAN with a U was up to 1.5 eV too narrow.", "With spin–orbit coupling a gap in r²SCAN+U+rVV10 is usually too narrow, unless the bands are inverted, so it needn't be nearer the real one than the gap without.", "r²SCAN+U+rVV10 can choose the wrong magnetic order, or give one to a crystal that really has none.", "A U can give moments to a compound with one d electron that really has none, as it does the metal SrVO₃, and VO₂, whose ions really pair.", "With a U, an order of the d orbitals can distort a crystal far more than it really does."], "caution": "Some of these results are doubtful; see the notes after them.", "values": {"refractive_index_at_long_wavelengths": 2.21, "electronic_permittivity": 4.86, "refractive_index_at_589_nm": 2.5, "refractive_index_at_589_nm_by_polarisation": {"along a": 2.88, "along b": 2.22, "along c": 2.35}, "birefringence_at_long_wavelengths": 0.039, "birefringence_at_589_nm": 0.658, "abbe_number": null, "onset_of_direct_absorption_at_1_per_μm_eV": 1.38, "onset_above_band_gap_eV": 0.25, "onset_of_direct_absorption_at_10_per_μm_eV": 1.72, "direct_absorption_at_589_nm_per_μm": 9.4, "efficiency_of_an_ideal_solar_cell_0.5_μm_thick_by_direct_absorption_percent": 25.5}, "structure": {"cell": {"a": 7.35, "b": 7.384, "c": 10.728}, "sites": [["Rb", "2a", 0, 0, 0], ["Rb", "2a", 0, 0, 0.4983], ["V", "2b", 0, 0.5, 0.2453], ["I", "2b", 0, 0.5, 0.5014], ["Br", "2b", 0, 0.5, 0.0113], ["Br", "8e", 0.2371, 0.2623, 0.2497]], "relaxed_in": "r²SCAN+U+rVV10 (U = 1 eV on V)", "starting_structure": "a calculated one from the Alexandria database"}, "ground_state": {"method": "r²SCAN+U+rVV10", "program": "dft", "energy_above_hull_meV_per_atom": 69, "magnetic_order": "ferromagnetic", "kind_of_order_is_decided_in_this_method": false}, "notes_on_the_results": {"notes": ["Spin–orbit coupling takes much of r²SCAN+U+rVV10's gap, so this spectrum, which lacks it, may be far from the real one.", "Every transition is moved up by 0.80 eV, which makes the least direct gap 1.25 eV, as in HSE06. The band gap in HSE06 is 1.13 eV, and without phonons nothing is absorbed between the two.", "The transition across r²SCAN+U+rVV10's least direct gap, at Γ, is forbidden or nearly so: its Kane energy 2|p|²/m is under 0.01 eV. The first transition at that point whose mean Kane energy is 1 eV or more lies 2.15 eV higher.", "Some polarisation reaches 1 per μm at 1.32 eV, and at 1.47 eV all of them do, a spread of 0.14 eV. By axis, it is first reached at 1.42 eV along a, 1.47 eV along b and 1.32 eV along c.", "Up to 8 eV, the mean ε₂, smoothed by 0.1 eV, has 5 peaks, of which the lowest in energy and the most prominent are 2.6 at 1.8 eV, 3.0 at 2.2 eV, 3.9 at 4.1 eV and 2.2 at 6.2 eV.", "Light of 589 nm lies above the direct gap, so the index there is the real part of a complex one, which we haven't tested and which can change fast with the wavelength. The mean index doesn't rise from 656 nm to 486, where it is 2.18 and 2.12, so it has no Abbe number.", "Sunlight (AM1.5G) offers 43.5 mA/cm² above the band gap of 1.13 eV, of which a film 500 nm thick on a mirror, with no reflection at its front, absorbs 33.5 by direct transitions. With only the radiative loss of a perfect absorber with that gap, a film's efficiency would be 25.5%. That is as uncertain as the absorption near the edge.", "The shift exceeds the gap that it corrects, so the strength of the absorption near the edge is uncertain. Where that absorption is strong, the index is uncertain too, even at long wavelengths. In a magnet one shift for all transitions is crude, and those within an ion's own shell, which colour many such crystals, are missing. If p, d or f levels of I form a band edge, spin–orbit coupling mixes them, which can brighten a weak or forbidden transition, though not one that parity forbids, and can shrink the spread between polarisations.", "The remaining notes are on the crystal's structure and ground state.", "The crystal's structure is within 0.1 Å of space group I4mm.", "The crystal's relaxation began in space group I4mm with 9 atoms in the primitive cell, and didn't keep that symmetry.", "The magnetic order is undecided, since the lowest states are too close to rank with confidence. The spins lie 7.3 Å or more apart and hardly couple, so they would be paramagnetic at all but the lowest temperatures.", "The gap depends on the order: in r²SCAN+U+rVV10 and on the same k-points, another state, with opposed spins and no net moment, has a gap that is 0.14 eV wider."]}, "run_times": {"this_property": ["HSE06 single point with band energies (9 atoms, 3×3×3 k-mesh, bands at 6 k-points, spin-polarised): 27 s on 16 vCPUs (AMD EPYC).", "r²SCAN+U+rVV10 single point with independent-particle optics (9 atoms, 128 k-points, 98 bands, k·p interpolation between the k-points, spin-polarised): 84 s on 16 vCPUs (Intel Xeon).", "r²SCAN+U+rVV10 single point with independent-particle optics (9 atoms, 128 k-points, 1 k-point for the optics, 18 empty bands, spin-polarised): 48 s on 16 vCPUs (Intel Xeon).", "Together these used 42 vCPU-minutes."]}}